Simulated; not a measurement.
{"formula": "TiSeS", "space_group": "P3m1", "property": "electric field gradients and quadrupole couplings", "method": {"name": "r²SCAN+rVV10", "program": "dft", "known_error": "In our tests on 74 crystals, 83 quadrupole couplings of various elements lay typically 10% from the measured ones, and within 25% four times in five, though small ones can be far off."}, "notes": ["The gradients are for atoms at rest. Vzz is the tensor's principal value of largest size. A coupling is the size of eQVzz/h, for the isotope's tabulated quadrupole moment Q (Stone, IAEA, INDC(NDS)-0833, 2021)."], "caution": "Some of these results are doubtful; see the notes after them.", "values": {"sites": {"Ti": {"Vzz_1e21_V_per_m2": -1.81, "asymmetry": 0.0, "Vzz_axis": "along c", "isotope": "49Ti", "quadrupole_coupling_size_MHz": 10.8, "highest_NQR_line_MHz": 2.31}, "Se": {"Vzz_1e21_V_per_m2": -6.3, "asymmetry": 0.0}, "S": {"Vzz_1e21_V_per_m2": -0.17, "asymmetry": 0.0, "isotope": "33S", "quadrupole_coupling_size_MHz": 0.278, "highest_NQR_line_MHz": 0.139}}}, "structure": {"cell": {"a": 3.476, "c": 5.932}, "sites": [["Ti", "1a", 0, 0, 0], ["Se", "1b", "1/3", "2/3", 0.268], ["S", "1c", "2/3", "1/3", 0.7752]], "relaxed_in": "r²SCAN+rVV10", "starting_structure": "a calculated one from the Materials Project"}, "ground_state": {"method": "r²SCAN+rVV10", "program": "dft", "energy_above_hull_meV_per_atom": 0, "magnetic_order": "none"}, "notes_on_the_results": {"notes": ["At Se and S, a coarser mesh of k-points may change the gradient by up to a quarter, or by 0.04 × 10²¹ V/m² where it is small.", "The remaining notes are on the crystal's structure and ground state.", "The ground state's bands, in r²SCAN+rVV10, touch or overlap only slightly, and that functional can close a real gap."]}, "run_times": {"this_property": ["r²SCAN+rVV10 single point with electric field gradients, 2 runs (3 atoms): 12 s (7,776 k-points) and 21 s (19,456 k-points) on 16 vCPUs (AMD EPYC)."]}}